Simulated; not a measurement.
{"formula": "K3Ce3PuO8", "space_group": "R-3m", "property": "magnetic ground state among collinear orders", "method": {"name": "r²SCAN+U (U = 1 eV on Ce)", "program": "dft", "known_error": "On oxides and halides of Ce and uranium we have tested it on only two measured magnets, which are too few to give its error."}, "notes": ["The moments are spins alone, and a site's is that within a sphere whose radius is about 0.4 of its atom's shortest bond.", "A label such as O2 counts that element's sites, in the structure's order.", "The values with spin–orbit coupling rest on a further run, with no atom moved and the spins started along c. All the others leave it out. A small change in Ce's spin doesn't show that the coupling matters little.", "A partly filled 5f shell has several states in r²SCAN, and a calculation can end in one that is up to 0.1 eV per atom above the lowest, with another gap and another ranking of the magnetic orders.", "The moments on plutonium are the spins alone, without the orbital moment, which opposes the spin and is usually as large or larger. The real moments on plutonium, and their order, may be quite different, or they may vanish.", "The electrons with a U may settle in several states, and this is the lowest that a search found in this cell. The moment on Ce is the spin alone, without the orbital moment, which opposes the spin and is usually larger.", "r²SCAN puts the filled 5f levels of plutonium too high and the empty ones too low, so the real gap may be much wider than r²SCAN's, as it was by 1.5 to 2 eV in our tests of three dioxides."], "caution": "Some of these results are doubtful; see the notes after them.", "values": {"magnetic_order": "antiferromagnetic", "kind_of_order_is_decided_in_this_method": true, "net_moment_μB_per_formula_unit": 0.0, "site_moments_μB": {"Ce": [0.93, -0.93, 0.9, -0.9], "Pu": [3.6, -3.6], "O2": 0.0}, "with_spin_orbit": {"sizes_of_spin_moments_μB": {"Ce": 0.91, "Pu": 3.43}}, "without_it_on_the_same_k_points": {"sizes_of_spin_moments_μB": {"Ce": 0.92, "Pu": 3.6}}}, "structure": {"cell": {"a": 7.251, "c": 18.755}, "sites": [["K", "9d", 0.5, 0, 0.5], ["Ce", "9e", 0.5, 0, 0], ["Pu", "3a", 0, 0, 0], ["O", "6c", 0, 0, 0.2704], ["O", "18h", 0.1563, 0.8437, 0.0592]], "relaxed_in": "r²SCAN+U (U = 1 eV on Ce)", "starting_structure": "a calculated one from the Alexandria database"}, "ground_state": {"method": "r²SCAN+U", "program": "dft", "energy_above_hull_meV_per_atom": 36}, "notes_on_the_results": {"notes": ["By their coarse meshes of k-points, the list's energies can be several meV off.", "Pu spins are opposed in 2/3 of the Pu–Pu pairs at 7.25 Å and in 2/3 at 7.52 Å. Ce spins are opposed in 2/3 of the Ce–Ce pairs at 3.63 Å.", "This is the lowest state found from eight collinear starts. The list's distances and energies, per Ce or Pu atom, are from rougher runs with fewer k-points, on the structure relaxed from parallel spins. With the two compared states relaxed and with the full k-points, this state lies 10.8 meV per Ce or Pu atom below parallel spins. The order that is lowest in the list ends 1.1 meV per Ce or Pu atom above this one. The list leaves out further states, from −5.8 up.", "In its magnetic order, a distortion shifts atoms by up to 0.01 Å, which is averaged out in the structure that is given."]}}